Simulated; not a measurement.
{"formula": "Sr3InRhO6", "space_group": "R-3c", "property": "point defect", "of": {"defect": "Li on Sr's site"}, "method": {"name": "HSE06 supercell at one k-point, with the atoms held where r²SCAN left them after a search in PBEsol, and corrected for its size", "program": "VASP 6.6.1, with our DFT code for the band gap and the permittivities, and pydefect 0.10.1 for the correction", "known_error": "Only two deep acceptors' levels were checked, which were 0.06 and 0.13 eV deeper than measured; it binds localised holes less deeply than our study in r²SCAN, by up to 2 eV in the widest gaps."}, "notes": ["Charges from +1 to −1 were calculated, in a supercell of 66 atoms whose images lie 9.6 Å apart. There, at one mean-value k-point, away from Γ, VASP relaxed nine defect structures with PBEsol, and then, with r²SCAN, the best at each charge that the defect held. A relaxation stops, often at its first step in the second functional, once it is predicted to gain under 4 meV more in the first or 8 meV in the second, and that gain is counted. One that runs out of steps may have up to 50 meV left. The size correction (after Kumagai and Oba) uses a static permittivity of 12.1 to 13.8 by axis.", "Only the nearest neighbours are listed, so longer bonds may be left out.", "In such a compound of Rh, HSE06's gap may be too wide as well as too narrow, and the levels' depths err with it.", "The remaining notes are on the crystal's structure and ground state.", "The gap of an oxide of Zn, Cd, In or tetravalent Sn in r²SCAN is often half the real one."], "values": {"host_band_gap_eV": 3.32, "stable_charges": [0, -1], "further_charges_may_be_stable": true, "transition_levels": [{"charges": "0/-1", "above_valence_band_eV": 0.69, "below_conduction_band_eV": 2.63}]}, "structure": {"cell": {"a": 9.631, "c": 11.425}, "sites": [["Sr", "18e", 0.3694, 0, 0.25], ["In", "6a", 0, 0, 0.25], ["Rh", "6b", 0, 0, 0], ["O", "36f", 0.0206, 0.1748, 0.385]], "relaxed_in": "r²SCAN", "starting_structure": "a calculated one from the Materials Project"}, "ground_state": {"method": "r²SCAN", "program": "our DFT code", "energy_above_hull_meV_per_atom": 0, "magnetic_order": "none"}, "notes_on_the_results": {"notes": ["VASP then ran HSE06 on two of the defect's structures and on the perfect cell, with the atoms held. Those are the states that were stable in r²SCAN or might become so, and the hybrid hasn't tested any other charge. The valence-band top is the perfect cell's highest level, moved by r²SCAN's step from its k-point to the true top, and the gap of 3.3 eV is HSE06's by our DFT code.", "As the Fermi level rises through the gap, the defect's charge goes from 0 to −1. (0/−1) lies 0.69 eV above the valence-band top and 2.63 eV below the conduction-band bottom. No positive state was found to be stable in the gap (but no starting structure put a second hole into the first one's distortion).", "Counting from the valence-band top, the study from r²SCAN's energies, in the same gap, has (0/−1) at 0.84 eV. That study's energy at a charge of 0 isn't plain r²SCAN's, whose self-interaction tends to spread a carrier. The trapped hole's energy is taken from its orbital, as calculated in the same structure without that carrier.", "At a charge of −1, it has 4 O at 2.02 to 2.83 Å, where Sr had 8 O at 2.51 to 2.69 Å (of which 4 O are now 3.07 to 3.55 Å away), and lies 0.8 Å off the site. At a charge of 0, with one unpaired electron and 74% of the atoms' spin on one Rh, it has 4 O at 1.99 to 2.85 Å, where Sr had 8 O at 2.51 to 2.69 Å (of which 4 O are now 2.93 to 3.42 Å away), and lies 0.7 Å off the site.", "With self-interaction taken out, the study in r²SCAN traps a hole 0.84 eV from the valence-band top, at a charge of 0. Methods can differ by half an eV or more on such a carrier, even on one structure."]}, "run_times": {"this_property": ["Our DFT code, r²SCAN single point (22 atoms, 32 k-points): 10 s on 4 vCPUs (AMD EPYC).", "Our DFT code, HSE06 single point (22 atoms, 32 k-points): 38 s on 16 vCPUs (AMD EPYC).", "Our DFT code, r²SCAN single point with band energies (22 atoms, 54 k-points, bands at 4 k-points): 15 s on 4 vCPUs (AMD EPYC).", "Our DFT code, r²SCAN DFPT Γ-point phonons, permittivity and Born charges with their ground state (22 atoms, 54 k-points, further k-points of its own for the field's response): 60 s on 16 vCPUs (AMD EPYC).", "pydefect, finite-size charge corrections, 22 runs: 2 to 4 s each on 4 vCPUs (AMD EPYC), summing to 66 s.", "Its runs, timed or not, include those on the perfect crystal, and the semilocal search for the defect's structures."]}}